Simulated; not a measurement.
{"formula": "Ca2VO3(AsO4)", "space_group": "Cm", "property": "lattice thermal conductivity", "of": {"temperature_K": 300}, "method": {"name": "the phonons' Boltzmann equation with three-phonon, four-phonon and isotope scattering, and wave-like tunnelling between branches, on forces from r²SCAN", "program": "The DFT code, and phono3py 4.13, with our own scripts for the force constants, the four-phonon rates and the isotopes' scattering", "known_error": "In our test of r²SCAN near 300 K on 44 crystals that are bonded in three dimensions, it lay typically 13% above single crystals' measured values and 50% above polycrystals', and one in ten was off by a factor of 2. Our first tests had four-phonon rates from the quartic constants alone. With this record's method, on r²SCAN's or r²SCAN+rVV10's forces from the DFT code, 68 crystals' conductivities near 300 K lay a median of 12% above their measured values, and missed them by a factor of 1.3 on average. Most of those have no molecular ion."}, "notes": ["The crystal is taken as perfectly ordered, and any mixing of its elements on one kind of site, as in a solid solution, would usually lower the conductivity, and greatly if their masses differ widely.", "The conductivity is a mean over directions, for the perfect lattice as it is at 0 K, whether or not that survives to this temperature.", "The force constants were fitted to the forces in 142 randomly displaced supercells, with Born charges found by perturbation theory with r²SCAN.", "The strongest bonds set the cubic forces' share, which says little of a loosely held atom.", "The carriers' medians are weighted by the heat that each mode carries, and that of the free path needn't be the product of the other two. These medians follow whichever modes still carry the heat, so more scattering can raise them.", "Branches are counted from the lowest at each wavevector.", "The phonons' mesh has 770 wavevectors, and a listed mode's share of the heat is that of all its equivalent wavevectors together. The modes nearest Γ also stand for the longer waves that the mesh misses, so their shares, and those of the lowest frequencies, depend on the mesh.", "Tunnelling between branches is in the conductivity, and is left out of the shares of the heat and of the medians.", "An element's sites are numbered in the order in which the structure lists them.", "Wavevectors q are in the reciprocal axes of the conventional cell. After ≡ comes the shortest equivalent one.", "The remaining notes are on the crystal's structure and ground state.", "In our tests on thirteen oxides of pentavalent V, the gap in r²SCAN was from 13% narrower than the measured one to 30% wider, and more often wider."], "structure": {"cell": {"a": 7.16, "b": 9.282, "c": 4.926, "beta": 101.98}, "sites": [["Ca", "4b", 0, 0.1941, 0], ["V", "2a", 0.281, 0, 0.5876], ["As", "2a", 0.731, 0, 0.408], ["O", "2a", 0.1169, 0, 0.2874], ["O", "2a", 0.5083, 0, 0.4936], ["O", "2a", 0.8846, 0, 0.713], ["O", "4b", 0.2392, 0.3496, 0.2229], ["O", "4b", 0.2633, 0.1491, 0.777]], "relaxed_in": "r²SCAN", "starting_structure": "a calculated one from the Open Quantum Materials Database"}, "values": {"conductivity_W_per_m_K": 3.9, "conductivity_by_axis_W_per_m_K": {"a": 4.5, "b": 3.4, "c": 3.8}, "principal_conductivities_W_per_m_K": [3.4, 3.8, 4.6], "isotopically_pure_conductivity_W_per_m_K": 3.9, "conductivity_in_100_nm_grains_W_per_m_K": 3.1, "conductivity_by_axis_within_one_100_nm_grain_W_per_m_K": {"a": 3.6, "b": 2.7, "c": 3.0}, "frequency_below_which_heat_is_carried_in_100_nm_grains_cm-1": {"50%": 82, "90%": 250}, "percent_of_heat_by_the_lowest_three_branches_in_100_nm_grains": 59, "lattice_thermal_diffusivity_mm2_per_s": 1.9, "isochoric_heat_capacity_MJ_per_m3_K": 2.11, "heat_carriers": {"median_free_path_nm": null, "median_speed_km_per_s": 2.8, "median_lifetime_ps": null, "percent_of_heat_capacity_that_carries_half_the_heat": null}, "frequency_below_which_heat_is_carried_cm-1": {"50%": 64, "90%": 230}, "percent_of_heat_by_frequency_cm-1": {"0 to 50": 36, "50 to 100": 30, "100 to 150": 13, "150 to 200": 9, "200 to 250": 4, "250 to 300": 4, "over 300": 4}, "percent_of_heat_by_branch": {"1": 25, "2": 23, "3": 20, "4": 4, "5": 2, "6": 4, "7 to 33": 22}, "modes_that_carry_the_most_heat": [{"branch": 3, "at": "q = (0, 0, 1/11)", "equivalent_wavevectors": 2, "frequency_cm-1": 37, "speed_km_per_s": 5.8, "lifetime_ps": null, "percent_of_heat": null}, {"branch": 1, "at": "q = (0, 1/5, 1/11)", "equivalent_wavevectors": 4, "frequency_cm-1": 22, "speed_km_per_s": 2.7, "lifetime_ps": null, "percent_of_heat": null}, {"branch": 3, "at": "q = (1/7, 0, 0)", "equivalent_wavevectors": 2, "frequency_cm-1": 45, "speed_km_per_s": 6.4, "lifetime_ps": null, "percent_of_heat": null}, {"branch": 2, "at": "q = (0, 0, 1/11)", "equivalent_wavevectors": 2, "frequency_cm-1": 25, "speed_km_per_s": 4.2, "lifetime_ps": null, "percent_of_heat": null}, {"branch": 2, "at": "q = (0, 1/5, 1/11)", "equivalent_wavevectors": 4, "frequency_cm-1": 32, "speed_km_per_s": 4.2, "lifetime_ps": null, "percent_of_heat": null}, {"branch": 3, "at": "q = (0, 1/5, 0)", "equivalent_wavevectors": 2, "frequency_cm-1": 40, "speed_km_per_s": 5.1, "lifetime_ps": null, "percent_of_heat": null}, {"branch": 1, "at": "q = (1/7, 0, 0)", "equivalent_wavevectors": 2, "frequency_cm-1": 24, "speed_km_per_s": 3.8, "lifetime_ps": null, "percent_of_heat": null}, {"branch": 1, "at": "q = (1/7, 1/5, −1/11)", "equivalent_wavevectors": 4, "frequency_cm-1": 37, "speed_km_per_s": 3.9, "lifetime_ps": null, "percent_of_heat": null}], "heat_capacity_weighted_anharmonic_linewidth_percent_of_frequency": 2.9, "cubic_forces_at_classical_thermal_displacements_percent_of_harmonic": 15, "four_phonon_percent_of_heat_carrying_phonons_scattering": 10, "tunnelling_percent_of_conductivity": 10}, "ground_state": {"method": "r²SCAN", "program": "dft", "energy_above_hull_meV_per_atom": 0, "magnetic_order": "none"}, "notes_on_the_results": {"notes": ["The isotopes' scattering is by Tamura's formula, with each atom's density of modes from our own sum over 30,303 wavevectors, in place of phono3py's widths.", "The four-phonon rates are our own sum of the golden rule. Beside the quartic constants, their amplitude has the cubic ones in second order, which cancel much of the quartic term where stiff bonds swing.", "Resonances, which the three-phonon rates already count, are subtracted from the four-phonon ones, and a rate that then falls below zero is set to zero.", "The direction of the lowest principal value lies along b.", "In a piezoelectric crystal single modes' lifetimes are sensitive to the dynamical quadrupoles, which are left out. So the listed modes have no lifetimes or shares of the heat, and only the speed is given for the carriers.", "The conductivity would be 11% higher without four-phonon scattering, and 1% lower in the relaxation-time approximation.", "Our own correction for the longest sound waves, which phono3py's mesh samples poorly, gives 11% of the conductivity.", "The grains' walls are taken to scatter every phonon. The conductivity in grains includes 0.41 W/(m K) of tunnelling, which was calculated again with the walls' scattering added to the modes' widths. The values by axis within one grain include tunnelling.", "Tunnelling isn't calculated again for the mean values without four-phonon scattering and with one isotope of each element, but is held at 0.41 W/(m K).", "By the fitted force constants, the lowest optical mode at Γ is 109 cm⁻¹, moving the atoms mostly along b, with 83% of its kinetic energy on O (55% on O2 and 11% on O4) and 15% on Ca; and the lowest mode of the waves that double the cell, at q = (1, 0, 1/2) ≡ (0, 1, 1/2), is 43 cm⁻¹, with 62% of its kinetic energy on O (36% on O2 and 13% on O4), 14% on Ca and 14% on As. A mode can be low because its atoms are heavy, so these shares needn't show which atom is held most loosely.", "A separate calculation of its harmonic spectrum, by frozen waves, found no imaginary mode at its own wavevectors."]}, "run_times": {"this_property": ["Drawing of randomly displaced supercells: 2 s on 4 vCPUs (AMD EPYC).", "r²SCAN single point, 124 runs: from 9 s (33 atoms, 6 k-points) to 26 s (44 atoms, 9 k-points) on 4 vCPUs (AMD EPYC), summing to 34 min.", "r²SCAN single point, 22 runs (55 atoms): from 8 s (9 k-points) to 14 s (12 k-points) on 16 vCPUs (AMD EPYC), summing to 3.8 min.", "r²SCAN DFPT permittivity and Born charges with their ground state (11 atoms, 60 k-points, further k-points of its own for the field's response): 13 s on 16 vCPUs (AMD EPYC).", "phono3py and our own script, phonon Boltzmann transport with three-phonon scattering and randomly sampled four-phonon processes, after a fit of force constants to given forces (11 atoms, 770 three-phonon q-points): 18 min on 16 vCPUs (AMD EPYC).", "Together these used 8.0 vCPU-hours."]}}